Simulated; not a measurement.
{"material": "amorphous SiO₂/largely crystalline HfO₂ with an oxide layer of 50% W and 50% Yb, at 10.9×10¹⁴ cations/cm²", "family": "thinner and thicker dipole layers between amorphous silica and largely crystalline hafnia", "design": {"dopant": "Yb", "codopant": "W", "share": 50, "cations": 12}, "added_cations_1e14_per_cm2": {"W": 5.44, "Yb": 5.44}, "method": "Learned potentials made this structure. NEP89 quenched the two films, and PET-MAD relaxed them, and then, with every mass set to 25 u, melted the middle of the stack at 5000 K, held it at 3200 K for 4.5 ps, cooled it to 1400 K in 9 ps and then to 100 K, and relaxed it. r²SCAN in VASP at 420 eV (PAW, Γ point, dipole correction) then relaxed it for up to 12 steps, towards 0.12 eV/Å. Atoms tagged 0 stayed where the potentials put them, and those tagged 2 moved as one body. A threshold shift is the vacuum step of a blank, which is the same stack with a layer of HfO₂, less this stack's. The learned potential is poor for open 4f shells, so it melted Lu in place of Yb, and only the DFT relaxation tells the two apart. There Yb is trivalent, with its 4f electrons held in the core, so their levels are left out of the gap. Our DFT code has no PAW file of Eu, Gd or Yb with 4f in the core, so VASP calculated these cells. The undoped ones are our DFT code's. The blank's layer has as many cations as this one. What HSE06 adds to the blank is taken from a blank with eight. No cell was tested for whether bonds still join the silica to the hafnia.", "check_against_measurements": "At this dose the method failed its check. With La, Al and Y, mean shifts from the blank were 0.37 V off, where predicting no shift gives 0.29, though the three came out in the measured order. From the stack with no layer, which wasn't the check's zero, they were 0.20 V off. The measured values were interpolated or scaled from other doses, and the other elements and quantities are unchecked at this one. No measured shift was compared for W. No measured shift was compared for Yb.", "limits": "There is no silicon channel, gate metal or fixed charge, and the layer was put at the interface by hand. The potentials have no explicit long-range electrostatics. PET-MAD's energies favour large dipoles more than r²SCAN's do, so it probably exaggerates differences between layers. The slab's free faces can set its gap. The melt's height is fixed by an assumed volume for each oxide, which the added thickness mostly repeats.", "note": "This is one small glass. Its step scatters from glass to glass by 0.6 to 1.2 V, depending on the layer, so only the mean of many is a prediction. A state's shares are of its weight inside VASP's PAW spheres, and another division would give other shares.", "zero_of_the_shifts": "The blank only adds HfO₂ to HfO₂, which should shift nothing, yet its vacuum step lies 0.41 ± 0.05 V from that of the stack with no layer, for an unknown cause. So the zero of these shifts is unsure by about that much, and those from the blank were mostly more negative than the measured ones. This layer's mean shift is negative from the blank and positive from the stack with no layer, so the calculation doesn't show which way it moves a threshold.", "threshold_shift_of_all_cells_V": {"mean": -0.281, "standard_error": 0.092, "cells": 128, "mean_from_the_stack_with_no_layer": 0.129}, "r2SCAN": {"vacuum_step_hafnia_less_silica_eV": -2.222, "slab_gap_eV": 2.445, "highest_filled_state_shares": {"O": 0.89, "Si": 0.0, "Hf": 0.0, "Yb": 0.1, "W": 0.01}, "lowest_empty_state_shares": {"O": 0.22, "Si": 0.0, "Hf": 0.04, "Yb": 0.02, "W": 0.73}, "threshold_shift_V": 0.566, "largest_force_left_eV_per_angstrom": 0.158, "dopants": {"W": {"effective_coordination_number": 4.25, "oxygen_bond_angstrom": 1.818, "share_of_its_oxygens_on_Si": 0.04, "share_of_its_oxygens_on_Hf": 0.4}, "Yb": {"effective_coordination_number": 5.59, "oxygen_bond_angstrom": 2.217, "share_of_its_oxygens_on_Si": 0.26, "share_of_its_oxygens_on_Hf": 0.39}}, "Si_O_Si_bridges": 44, "oxygens_on_one_Si": 8, "O_O_bonds": 0}, "structure_from_the_learned_potentials": {"cell_angstrom": [10.5, 10.5, 32.0], "elements": "O Si O O Si O O O O O O O Si Si O O Si Si O O Si O O O O O O Si Si O Si Si O Si Si Si O Si O O O Si Si O O O O O Si Si O O Si Si O O O O O O Si O O O O Si O O O O Si O O O O Hf O O Hf O O O O O O O Hf O O O O O O Hf O O O O Hf O O O Hf Hf O O Hf Hf O O O O O O O O Hf O Hf O Hf Hf O Hf O Hf O Hf O Hf Hf O Hf O O Hf O Hf Hf O O Hf O Hf Yb O O O Yb O O O W O Yb O O O O Yb W O O O O O O W O Yb W O O Yb O O O O O W O W O", "tags": "111010100010011100000100100111111011000101011111000100100001010010110010122222112211112221212122112212111122211111121222122221212111212122211211111111111111111111111111111111111111111", "positions_angstrom": [[2.345, 5.666, 10.093], [1.808, 6.731, 11.166], [0.112, 1.665, 10.316], [10.174, 3.996, 5.421], [6.733, 2.724, 11.676], [6.128, 1.006, 5.898], [5.966, 1.903, 10.451], [4.032, 7.667, 8.522], [0.287, 7.834, 7.736], [8.171, 8.088, 8.086], [5.942, 2.418, 12.999], [9.475, 1.37, 5.812], [5.433, 10.312, 6.793], [3.302, 4.459, 9.733], [9.539, 8.522, 10.129], [9.442, 10.468, 11.781], [9.619, 8.668, 8.486], [2.504, 10.096, 7.054], [2.319, 4.42, 5.799], [2.261, 8.677, 6.252], [0.765, 8.012, 6.192], [6.771, 6.674, 10.117], [1.303, 0.606, 6.681], [10.314, 9.224, 5.581], [7.456, 8.656, 11.902], [5.412, 8.695, 6.475], [7.575, 3.194, 5.722], [1.372, 3.026, 13.935], [3.467, 8.798, 12.329], [4.696, 4.912, 10.469], [6.32, 8.063, 12.932], [9.118, 1.244, 10.775], [10.376, 4.13, 9.97], [4.936, 7.294, 7.218], [6.034, 5.614, 11.111], [0.877, 3.063, 10.722], [6.409, 2.52, 8.025], [6.594, 1.3, 9.086], [6.242, 6.45, 7.665], [2.437, 3.145, 10.216], [8.523, 5.543, 8.644], [9.063, 8.85, 11.666], [10.264, 0.127, 6.465], [8.119, 0.905, 9.549], [0.905, 3.044, 12.331], [5.938, 6.535, 12.476], [6.998, 8.298, 14.428], [2.948, 2.744, 14.122], [9.132, 2.937, 6.129], [0.816, 5.0, 6.053], [6.099, 10.469, 8.276], [1.725, 8.007, 10.147], [6.217, 2.586, 6.4], [9.75, 4.507, 8.518], [0.526, 6.128, 11.852], [9.269, 3.171, 7.733], [0.504, 5.069, 7.651], [4.152, 6.164, 6.341], [0.719, 6.55, 5.488], [3.938, 9.13, 10.778], [3.755, 4.588, 6.572], [0.798, 4.391, 14.534], [2.544, 9.824, 8.646], [3.454, 4.271, 8.136], [9.909, 8.312, 12.932], [7.463, 6.754, 8.658], [6.941, 4.323, 11.408], [8.307, 2.258, 11.724], [3.888, 0.28, 6.652], [4.923, 3.544, 6.073], [3.095, 8.601, 9.507], [9.679, 10.195, 7.928], [1.359, 0.71, 22.404], [2.729, 2.392, 24.559], [0.003, 2.383, 24.754], [4.133, 7.633, 25.05], [2.761, 0.634, 26.51], [8.013, 0.635, 26.511], [0.012, 4.071, 21.147], [0.68, 9.895, 15.908], [10.497, 5.88, 24.758], [8.007, 4.134, 26.525], [0.934, 5.833, 20.867], [9.189, 4.12, 22.908], [6.424, 8.793, 17.058], [0.994, 9.325, 20.764], [9.38, 4.13, 25.05], [2.757, 4.132, 26.52], [0.322, 0.628, 26.569], [1.181, 7.643, 22.692], [2.72, 5.877, 24.562], [4.613, 6.605, 16.667], [7.97, 5.878, 24.564], [7.679, 5.684, 22.533], [7.98, 2.394, 24.564], [0.004, 9.378, 24.751], [3.844, 0.552, 22.926], [3.759, 7.652, 22.841], [1.471, 2.382, 26.142], [8.01, 7.631, 26.515], [6.666, 0.892, 22.244], [5.568, 7.638, 26.579], [4.721, 7.626, 20.909], [7.492, 9.337, 18.883], [1.37, 4.068, 22.68], [6.03, 6.236, 21.665], [4.133, 4.134, 25.049], [6.722, 2.386, 26.146], [5.25, 9.382, 24.758], [6.708, 4.745, 19.542], [6.689, 3.855, 22.177], [6.035, 9.032, 21.723], [8.713, 7.648, 22.717], [8.848, 5.644, 20.931], [3.908, 4.211, 22.874], [0.318, 7.631, 26.574], [4.994, 4.332, 21.027], [5.573, 0.634, 26.572], [9.385, 7.629, 25.047], [5.566, 4.134, 26.578], [7.804, 9.558, 22.429], [4.139, 0.636, 25.046], [2.758, 7.631, 26.517], [6.717, 5.883, 26.15], [5.254, 2.387, 24.757], [8.005, 2.339, 22.472], [5.246, 5.886, 24.763], [2.312, 9.367, 22.494], [2.728, 9.381, 24.561], [2.341, 5.916, 22.455], [0.075, 0.763, 20.712], [3.589, 9.27, 17.11], [1.47, 9.378, 26.142], [3.987, 3.802, 19.11], [7.98, 9.381, 24.562], [2.633, 2.38, 22.41], [0.316, 4.13, 26.576], [9.39, 0.63, 25.044], [6.72, 9.383, 26.144], [1.307, 2.527, 20.672], [9.16, 0.591, 22.91], [1.466, 5.878, 26.146], [1.683, 2.564, 17.476], [5.044, 0.442, 21.078], [4.83, 2.17, 14.664], [2.365, 9.773, 12.968], [8.472, 5.09, 14.355], [3.651, 5.836, 20.907], [2.259, 9.501, 18.95], [9.616, 4.428, 18.957], [6.22, 3.696, 15.488], [3.59, 9.448, 20.865], [3.314, 2.419, 18.194], [7.856, 5.455, 17.144], [0.436, 10.287, 13.585], [8.38, 10.301, 17.27], [3.572, 7.666, 19.092], [4.921, 8.87, 13.082], [6.242, 0.414, 15.26], [10.218, 7.596, 20.998], [7.855, 4.235, 15.769], [8.624, 7.322, 19.067], [8.776, 9.64, 20.599], [6.246, 0.194, 19.489], [4.351, 2.373, 21.206], [2.899, 7.245, 12.296], [8.852, 2.864, 16.288], [7.481, 9.732, 15.58], [0.584, 1.708, 14.607], [10.388, 6.07, 13.764], [0.286, 8.207, 16.429], [9.202, 2.345, 20.864], [0.452, 0.497, 18.774], [10.437, 1.369, 16.743], [4.378, 2.117, 16.846], [6.002, 7.876, 19.244], [8.858, 10.387, 14.688], [1.074, 7.138, 15.278], [9.072, 7.934, 16.184], [4.738, 7.998, 17.64], [3.408, 0.918, 19.199], [8.232, 5.523, 19.029], [0.796, 7.993, 18.129]]}, "structure_after_r2SCAN": {"cell_angstrom": [10.5, 10.5, 32.0], "elements": "O Si O O Si O O O O O O O Si Si O O Si Si O O Si O O O O O O Si Si O Si Si O Si Si Si O Si O O O Si Si O O O O O Si Si O O Si Si O O O O O O Si O O O O Si O O O O Si O O O O Hf O O Hf O O O O O O O Hf O O O O O O Hf O O O O Hf O O O Hf Hf O O Hf Hf O O O O O O O O Hf O Hf O Hf Hf O Hf O Hf O Hf O Hf Hf O Hf O O Hf O Hf Hf O O Hf O Hf Yb O O O Yb O O O W O Yb O O O O Yb W O O O O O O W O Yb W O O Yb O O O O O W O W O", "tags": "111010100010011100000100100111111011000101011111000100100001010010110010122222112211112221212122112212111122211111121222122221212111212122211211111111111111111111111111111111111111111", "positions_angstrom": [[2.371, 5.604, 10.168], [1.771, 6.707, 11.15], [0.122, 1.597, 10.214], [10.174, 3.996, 5.421], [6.782, 2.726, 11.664], [6.128, 1.006, 5.898], [5.986, 1.916, 10.456], [4.032, 7.667, 8.522], [0.287, 7.834, 7.736], [8.171, 8.088, 8.086], [6.026, 2.389, 13.006], [9.475, 1.37, 5.812], [5.433, 10.312, 6.793], [3.315, 4.414, 9.733], [9.532, 8.522, 10.131], [9.414, 10.468, 11.771], [9.619, 8.668, 8.486], [2.504, 10.096, 7.054], [2.319, 4.42, 5.799], [2.261, 8.677, 6.252], [0.765, 8.012, 6.192], [6.776, 6.664, 10.116], [1.303, 0.606, 6.681], [10.314, 9.224, 5.581], [7.395, 8.677, 11.851], [5.412, 8.695, 6.475], [7.575, 3.194, 5.722], [1.236, 2.981, 13.848], [3.393, 8.797, 12.32], [4.724, 4.856, 10.443], [6.245, 8.073, 12.864], [9.134, 1.228, 10.725], [10.388, 4.093, 9.949], [4.936, 7.294, 7.218], [6.03, 5.596, 11.09], [0.88, 2.99, 10.645], [6.409, 2.52, 8.025], [6.594, 1.3, 9.086], [6.242, 6.45, 7.665], [2.451, 3.088, 10.188], [8.523, 5.543, 8.644], [9.006, 8.854, 11.642], [10.264, 0.127, 6.465], [8.108, 0.866, 9.536], [0.827, 2.942, 12.249], [5.876, 6.54, 12.433], [6.908, 8.299, 14.357], [2.813, 2.718, 14.005], [9.132, 2.937, 6.129], [0.816, 5.0, 6.053], [6.099, 10.469, 8.276], [1.711, 7.948, 10.093], [6.217, 2.586, 6.4], [9.75, 4.507, 8.518], [0.442, 6.148, 11.784], [9.269, 3.171, 7.733], [0.504, 5.069, 7.651], [4.152, 6.164, 6.341], [0.719, 6.55, 5.488], [3.878, 9.118, 10.78], [3.755, 4.588, 6.572], [0.647, 4.354, 14.413], [2.544, 9.824, 8.646], [3.454, 4.271, 8.136], [9.822, 8.319, 12.939], [7.463, 6.754, 8.658], [6.96, 4.331, 11.426], [8.363, 2.29, 11.656], [3.888, 0.28, 6.652], [4.923, 3.544, 6.073], [3.075, 8.583, 9.487], [9.679, 10.195, 7.928], [0.752, 0.789, 22.22], [2.046, 2.464, 24.368], [-0.68, 2.456, 24.562], [3.45, 7.705, 24.858], [2.078, 0.707, 26.319], [7.33, 0.707, 26.319], [-0.587, 4.14, 20.978], [0.466, 9.839, 15.89], [9.814, 5.952, 24.567], [7.324, 4.206, 26.333], [0.345, 5.892, 20.708], [8.56, 4.183, 22.739], [6.017, 8.828, 16.932], [0.451, 9.422, 20.59], [8.697, 4.202, 24.858], [2.074, 4.204, 26.328], [-0.361, 0.701, 26.377], [0.589, 7.723, 22.493], [2.037, 5.95, 24.37], [4.14, 6.696, 16.472], [7.287, 5.95, 24.372], [7.085, 5.756, 22.336], [7.297, 2.466, 24.372], [-0.679, 9.45, 24.559], [3.217, 0.621, 22.746], [3.143, 7.734, 22.662], [0.788, 2.455, 25.95], [7.327, 7.703, 26.323], [6.076, 0.97, 22.036], [4.885, 7.71, 26.388], [4.154, 7.698, 20.743], [6.966, 9.386, 18.78], [0.755, 4.141, 22.513], [5.427, 6.304, 21.512], [3.45, 4.206, 24.857], [6.039, 2.458, 25.955], [4.566, 9.455, 24.566], [6.155, 4.865, 19.361], [6.101, 3.927, 21.963], [5.44, 9.108, 21.571], [8.105, 7.724, 22.551], [8.286, 5.728, 20.779], [3.274, 4.291, 22.699], [-0.365, 7.704, 26.382], [4.4, 4.411, 20.864], [4.89, 0.706, 26.38], [8.702, 7.701, 24.855], [4.883, 4.206, 26.386], [7.204, 9.636, 22.255], [3.456, 0.708, 24.854], [2.075, 7.703, 26.325], [6.034, 5.955, 25.958], [4.571, 2.459, 24.565], [7.402, 2.409, 22.286], [4.563, 5.958, 24.571], [1.72, 9.446, 22.3], [2.044, 9.454, 24.369], [1.732, 5.987, 22.264], [-0.467, 0.845, 20.51], [3.15, 9.378, 16.972], [0.787, 9.451, 25.95], [3.514, 3.891, 18.943], [7.296, 9.454, 24.37], [2.014, 2.461, 22.221], [-0.367, 4.202, 26.384], [8.707, 0.702, 24.852], [6.037, 9.455, 25.952], [0.729, 2.613, 20.513], [8.515, 0.671, 22.771], [0.783, 5.95, 25.954], [1.295, 2.582, 17.237], [4.457, 0.529, 20.896], [4.694, 2.146, 14.534], [2.29, 9.776, 12.965], [8.284, 5.163, 14.214], [3.063, 5.915, 20.743], [1.796, 9.602, 18.801], [9.083, 4.446, 18.856], [5.888, 3.838, 15.297], [3.022, 9.528, 20.692], [2.922, 2.491, 17.972], [7.481, 5.521, 16.96], [0.358, 10.251, 13.563], [7.983, 10.335, 17.269], [3.088, 7.749, 18.92], [4.851, 8.876, 13.053], [6.019, 0.398, 15.144], [9.659, 7.691, 20.801], [7.556, 4.301, 15.581], [8.115, 7.404, 18.932], [8.236, 9.714, 20.466], [5.691, 0.231, 19.351], [3.762, 2.456, 21.073], [2.81, 7.254, 12.312], [8.525, 2.912, 16.134], [7.275, 9.737, 15.534], [0.431, 1.681, 14.531], [10.247, 6.042, 13.67], [-0.048, 8.177, 16.422], [8.637, 2.39, 20.715], [0.008, 0.584, 18.61], [10.044, 1.346, 16.531], [4.086, 2.178, 16.691], [5.498, 7.919, 19.12], [8.704, 10.493, 14.755], [0.754, 7.01, 15.365], [8.72, 8.02, 16.139], [4.296, 8.078, 17.475], [2.964, 1.008, 19.025], [7.712, 5.592, 18.86], [0.346, 8.014, 18.166]]}, "run_times": ["melt and quench of 2 cells with the learned potential PET-MAD, 64 runs (183 atoms): 2,363 to 5,221 s each on 4 vCPUs (AMD EPYC, Intel Xeon).", "r²SCAN relaxation in VASP, 128 runs (183 atoms): 1,918 to 6,652 s each on 16 vCPUs (AMD EPYC, Intel Xeon).", "HSE06 single point in VASP, 4 runs (183 atoms): 1,917 to 3,871 s each on 16 vCPUs (AMD EPYC)."]}